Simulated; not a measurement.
{"molecule": "RhO(OH)2", "what": "How dihydroxooxorhodium ionises, takes up an electron and breaks into ions, in the gas", "formula": "H2O3Rh", "ligands": {"OH": "hydroxo"}, "about": "Each species is calculated as one molecule in vacuum, in its lowest form found. Molecules are chosen to fill series, and some have never been made.", "series": ["The ions of MO(OH)2, in the gas", "The ions of Rh(O)X2, in the gas", "The ions of RhO(OH)ₙ, in the gas", "Ions by the loss of O from MO(OH)2, in the gas", "Ions by the loss of O from Rh(O)X2, in the gas", "Ions by the loss of O from RhO(OH)ₙ, in the gas", "Ions by the loss of OH from MO(OH)2, in the gas", "Ions by the loss of X from Rh(O)X2, in the gas"], "method": {"program": "PySCF 2.15.1, with density fitting. Our own code converges most of its orbitals, by direct minimisation, moves the atoms, and does some of its sums in a faster order.", "structures": "Relaxed in ωB97X-D3(BJ) and def2-TZVP (def2-SVP on C and H past 12 atoms), with core potentials beyond Kr, and with diffuse s and p functions for an anion. Differences of its forces gave the harmonic vibrations. Hirshfeld's charges and spins rest on spherical, spin-restricted Hartree–Fock atoms in their ground configurations, with fractional fillings.", "search": "A neutral's shapes, conformers and spins were searched with the learned potential OrbMol-v2, and then with DFT. Each ion was relaxed in its likely spins, first in def2-SVP, from the neutral's structure, from forms that the potential proposed and, with up to 8 atoms, from stretched and bent ones. It's the lowest form that any start reached, even if its bonds changed. Other isomers weren't searched for, and may lie lower.", "energies": "Differences of single points on those structures, with all electrons and scalar relativity (X2C), in x2c-TZVPPall with diffuse s, p and d functions (on H, x2c-TZVPall with a diffuse s). Each electronic state is the lowest found in ωB97X-D3(BJ), and the other methods start from it. Open shells are unrestricted, and so is a singlet where that was found to lower it. The main method is ωB97M-V, whose VV10 term is added after convergence, and B2GP-PLYP is a double hybrid. Each species has the spin that is lowest in ωB97M-V, unless all three other functionals put another lower. PBE0, and r²SCAN more so, tend to spread a hole or an extra electron too widely, which makes such ions too stable. An anion counts only if it holds its electron, in ωB97M-V and at its own structure, since the energy of one that doesn't depends on the basis.", "CCSD(T)": "On BHandHLYP's determinant of the same state, in x2c-QZVPPall with diffuse s to f functions (on H, x2c-TZVPPall with diffuse s and p). The empty orbitals are cut to the natural ones with fillings over about 10⁻⁴, and MP2 adds the rest. The valence is correlated, with the outer core of groups 1 to 12 and the filled d shell of groups 13 and 14. It isn't extrapolated to a complete basis.", "shared_terms": "Every method's value includes the same spin–orbit shift, from two-component X2C with Boettger's screening, in a split-valence basis, with 30% exact and 70% non-collinear Slater exchange, whose spin part is scaled where a transition metal's spin would otherwise change. In tests that scaling itself lowered a state by up to 0.14 eV (2% of an ionisation energy), and which states had it isn't recorded. The shift can also miss much of a degenerate level's lowering, which matters most in small radicals of heavy metals. Adiabatic values and thresholds are for 0 K, with the same unscaled zero-point energies. Vertical ones have none. An affinity is positive where the anion lies below the neutral.", "neutrals_whose_search_was_refined_in_PBE0-D3(BJ)_in_dft": ["OH"]}, "checks_against_measurements": ["On 24 measured vertical ionisation energies of transition metals' compounds (d⁰ and d¹⁰ halides and oxides, metallocenes and two carbonyls), ωB97M-V is off by a mean of 0.22 eV (2.3%), which passes the limit of 5% that was set beforehand, as do its trends. It had no case like this one, so this counts as unchecked.", "On 23 measured adiabatic ionisation energies of transition metals' compounds (small oxides, carbonyls, Cp compounds and three monofluorides), ωB97M-V is off by a mean of 0.22 eV (2.9%), which passes the limit of 5% that was set beforehand, as do its trends. It had no case like this one, so this counts as unchecked.", "On 36 measured adiabatic electron affinities of transition metals' compounds (mostly oxides and carbonyls, with only two halides), ωB97M-V is off by a mean of 0.20 eV (9.8%), which passes the limit of 12% that was set beforehand, as do its trends. It had no case like this one, so this counts as unchecked.", "On 14 measured vertical detachment energies (two thirds of them of metal halides' closed-shell anions), ωB97M-V is off by a mean of 0.13 eV (2.7%), but that is too few to judge. It gave no value for 1 more. Its mean signed error is -2.0%, and its largest is 0.22 eV. Its differences between related molecules are 17% off, and 5 of the 5 that are clearly not zero have the right sign. The other methods' mean errors are PBE0-D3(BJ) 11.1% on 14, r²SCAN-D4 15.0% on 14, B2GP-PLYP-D3(BJ) 5.4% on 14, CCSD(T) 1.2% on 14.", "On 16 measured thresholds of dissociative ionisation (of halomethanes, three hydrides and three carbonyls), ωB97M-V is off by a mean of 0.25 eV (2.1%), which passes the limit of 3% that was set beforehand, as do its trends. It had no case like this one, so this counts as unchecked.", "Vertical affinities and the other thresholds have no check of their own."], "check_of_the_search": "120 of these molecules, of up to 25 atoms, were drawn at random and calculated again from other starts, with twice the search. Of 63 main-group ones, 59 kept their ionisation energies and adiabatic affinity within 0.05 eV (about 0.5% of an ionisation energy), and in 1 a value changed by over 0.2 eV or only one search found the ion. Of 57 with a transition metal, 54 kept their ionisation energies and adiabatic affinity within 0.05 eV (about 0.5% of an ionisation energy), and in none a value changed by over 0.2 eV or only one search found the ion.", "check_in_a_second_code": "Psi4 1.11 repeated ωB97M-V's single points for 56 small molecules drawn at random, from its own first guess and with no search for the electronic state. Of 99 adiabatic ionisation energies and affinities, 88 agree within 0.02 eV (about 0.2% of an ionisation energy, or 1% of an affinity), and 9 differ by over 0.1 eV. In 8 of those Psi4's total energies are the higher, as they would be if it stopped in a higher state. The median difference is 0.3 meV. ", "doubts": ["Some of these results are doubtful; see the notes after them."], "ionisation": {"vertical_ionisation_energy": {"eV": {"ωB97M-V": 10.27, "PBE0-D3(BJ)": 10.07, "r²SCAN-D4": 9.84, "B2GP-PLYP-D3(BJ)": 10.42, "CCSD(T)": 10.21}, "agreement": "They agree on its sign, and span 0.58 eV (6% of ωB97M-V's).", "of_which_eV": {"spin–orbit": -0.04}}, "adiabatic_ionisation_energy": {"eV": {"ωB97M-V": 10.15, "PBE0-D3(BJ)": 9.96, "r²SCAN-D4": 9.76, "B2GP-PLYP-D3(BJ)": 10.36, "CCSD(T)": 10.13}, "agreement": "They agree on its sign, and span 0.60 eV (6% of ωB97M-V's).", "of_which_eV": {"zero-point": 0.0, "spin–orbit": -0.03}}, "the_ion's_relaxation_from_the_neutral's_structure_in_ωB97M-V_eV": -0.12, "the_orbital_that_is_emptied_in_ωB97M-V": {"percent_on": {"Rh 4d": 67, "O 2p": 20, "Rh 5s": 11}, "rms_radius_Å": 1.3, "without_that_electron_it_is_a": "triplet"}}, "attachment": {"vertical_electron_affinity": {"eV": {"ωB97M-V": 1.91, "PBE0-D3(BJ)": 1.67, "r²SCAN-D4": 1.42, "B2GP-PLYP-D3(BJ)": 1.72, "CCSD(T)": 1.81}, "agreement": "They agree on its sign, and span 0.49 eV (26% of ωB97M-V's).", "of_which_eV": {"spin–orbit": 0.01}}, "adiabatic_electron_affinity": {"eV": {"ωB97M-V": 2.21, "PBE0-D3(BJ)": 1.94, "r²SCAN-D4": 1.77, "B2GP-PLYP-D3(BJ)": 2.1, "CCSD(T)": 2.19}, "agreement": "They agree on its sign, and span 0.44 eV (20% of ωB97M-V's).", "of_which_eV": {"zero-point": 0.04, "spin–orbit": 0.02}}, "anion's_vertical_detachment_energy": {"eV": {"ωB97M-V": 2.45, "PBE0-D3(BJ)": 2.17, "r²SCAN-D4": 1.88, "B2GP-PLYP-D3(BJ)": 2.47, "CCSD(T)": 2.32}, "agreement": "They agree on its sign, and span 0.59 eV (24% of ωB97M-V's).", "of_which_eV": {"spin–orbit": 0.02}}, "the_ion's_relaxation_from_the_neutral's_structure_in_ωB97M-V_eV": -0.25, "the_extra_electron's_orbital_in_the_relaxed_anion_in_ωB97M-V": {"percent_on": {"O 2p": 49, "Rh 4d": 48}, "rms_radius_Å": 1.4, "without_that_electron_it_is_a": "doublet"}}, "breaking": {"a_threshold_is": "The least energy that an electron has to bring, for two parts at rest in their lowest forms. An ion can appear later than that, since no barrier or rate of breaking is calculated, and attachment happens only at the molecule's resonances, which aren't calculated either. A negative threshold means that the step gives out energy. To break a bond into neutrals or an ion pair, an electron usually has to excite the molecule first, which can take several eV more than the energy given. Only the breaks that are listed were calculated, and another, such as one within a ligand or the loss of H2 or HX, may need less.", "breaks": [{"parts": [{"species": "Rh(OH)2", "name": "dihydroxorhodium", "spins": {"Rh(OH)2": "quartet", "Rh(OH)2⁺": "singlet", "Rh(OH)2⁻": "triplet"}, "in_ωB97M-V_eV": {"adiabatic ionisation energy": 9.16, "adiabatic electron affinity": 1.94}}, {"species": "O", "name": "oxygen atom", "spins": {"O": "triplet", "O⁺": "quartet", "O⁻": "doublet"}, "in_ωB97M-V_eV": {"adiabatic ionisation energy": 13.79, "adiabatic electron affinity": 1.47}}], "thresholds": [{"bond dissociation energy at 0 K": "RhO(OH)2 → Rh(OH)2 + O", "eV": {"ωB97M-V": 3.49, "PBE0-D3(BJ)": 3.77, "r²SCAN-D4": 4.55, "B2GP-PLYP-D3(BJ)": 4.19, "CCSD(T)": 4.07}, "agreement": "They agree on its sign, and span 1.06 eV (30% of ωB97M-V's).", "of_which_eV": {"zero-point": -0.17, "spin–orbit": -0.01}}, {"dissociative ionisation": "e⁻ + RhO(OH)2 → Rh(OH)2⁺ + O + 2 e⁻", "eV": {"ωB97M-V": 12.65, "PBE0-D3(BJ)": 12.92, "r²SCAN-D4": 13.47, "B2GP-PLYP-D3(BJ)": 13.2, "CCSD(T)": 13.07}, "agreement": "They agree on its sign, and span 0.82 eV (6% of ωB97M-V's).", "of_which_eV": {"zero-point": -0.08, "spin–orbit": -0.05}, "dissociation_energy_of_RhO(OH)2⁺_into_these_in_ωB97M-V_eV": 2.49}, {"dissociative ionisation": "e⁻ + RhO(OH)2 → Rh(OH)2 + O⁺ + 2 e⁻", "eV": {"ωB97M-V": 17.27, "PBE0-D3(BJ)": 17.6, "r²SCAN-D4": 18.24, "B2GP-PLYP-D3(BJ)": 17.84, "CCSD(T)": 17.57}, "agreement": "They agree on its sign, and span 0.97 eV (6% of ωB97M-V's).", "of_which_eV": {"zero-point": -0.17, "spin–orbit": -0.01}, "dissociation_energy_of_RhO(OH)2⁺_into_these_in_ωB97M-V_eV": 7.12}, {"dissociative attachment": "e⁻ + RhO(OH)2 → Rh(OH)2⁻ + O", "eV": {"ωB97M-V": 1.55, "PBE0-D3(BJ)": 1.94, "r²SCAN-D4": 2.6, "B2GP-PLYP-D3(BJ)": 2.14, "CCSD(T)": 1.94}, "agreement": "They agree on its sign, and span 1.05 eV (68% of ωB97M-V's).", "of_which_eV": {"zero-point": -0.19, "spin–orbit": -0.04}, "dissociation_energy_of_RhO(OH)2⁻_into_these_in_ωB97M-V_eV": 3.76}, {"dissociative attachment": "e⁻ + RhO(OH)2 → Rh(OH)2 + O⁻", "eV": {"ωB97M-V": 2.02, "PBE0-D3(BJ)": 2.4, "r²SCAN-D4": 3.06, "B2GP-PLYP-D3(BJ)": 2.82, "CCSD(T)": 2.67}, "agreement": "They agree on its sign, and span 1.04 eV (51% of ωB97M-V's).", "of_which_eV": {"zero-point": -0.17, "spin–orbit": -0.01}, "dissociation_energy_of_RhO(OH)2⁻_into_these_in_ωB97M-V_eV": 4.23}, {"ion pair": "e⁻ + RhO(OH)2 → Rh(OH)2⁺ + O⁻ + e⁻", "eV": {"ωB97M-V": 11.18, "PBE0-D3(BJ)": 11.56, "r²SCAN-D4": 11.98, "B2GP-PLYP-D3(BJ)": 11.82, "CCSD(T)": 11.68}, "agreement": "They agree on its sign, and span 0.80 eV (7% of ωB97M-V's).", "of_which_eV": {"zero-point": -0.08, "spin–orbit": -0.05}}]}, {"parts": [{"species": "RhO(OH)", "name": "hydroxooxorhodium", "spins": {"RhO(OH)": "triplet", "RhO(OH)⁺": "doublet", "RhO(OH)⁻": "quartet"}, "in_ωB97M-V_eV": {"adiabatic ionisation energy": 9.41, "adiabatic electron affinity": 2.34}}, {"species": "OH", "name": "hydroxyl radical", "spins": {"OH": "doublet", "OH⁺": "triplet", "OH⁻": "singlet"}, "in_ωB97M-V_eV": {"adiabatic ionisation energy": 12.98, "adiabatic electron affinity": 1.7}}], "thresholds": [{"bond dissociation energy at 0 K": "RhO(OH)2 → RhO(OH) + OH", "eV": {"ωB97M-V": 2.85, "PBE0-D3(BJ)": 2.99, "r²SCAN-D4": 3.34, "B2GP-PLYP-D3(BJ)": 3.12, "CCSD(T)": 3.12}, "agreement": "They agree on its sign, and span 0.49 eV (17% of ωB97M-V's).", "of_which_eV": {"zero-point": -0.18, "spin–orbit": -0.01}}, {"dissociative ionisation": "e⁻ + RhO(OH)2 → RhO(OH)⁺ + OH + 2 e⁻", "eV": {"ωB97M-V": 12.26, "PBE0-D3(BJ)": 12.35, "r²SCAN-D4": 12.6, "B2GP-PLYP-D3(BJ)": 12.75, "CCSD(T)": 12.48}, "agreement": "They agree on its sign, and span 0.49 eV (4% of ωB97M-V's).", "of_which_eV": {"zero-point": -0.18, "spin–orbit": -0.01}, "dissociation_energy_of_RhO(OH)2⁺_into_these_in_ωB97M-V_eV": 2.11}, {"dissociative ionisation": "e⁻ + RhO(OH)2 → RhO(OH) + OH⁺ + 2 e⁻", "eV": {"ωB97M-V": 15.83, "PBE0-D3(BJ)": 15.94, "r²SCAN-D4": 16.33, "B2GP-PLYP-D3(BJ)": 16.05, "CCSD(T)": 16.05}, "agreement": "They agree on its sign, and span 0.50 eV (3% of ωB97M-V's).", "of_which_eV": {"zero-point": -0.22, "spin–orbit": -0.01}, "dissociation_energy_of_RhO(OH)2⁺_into_these_in_ωB97M-V_eV": 5.67}, {"dissociative attachment": "e⁻ + RhO(OH)2 → RhO(OH)⁻ + OH", "eV": {"ωB97M-V": 0.51, "PBE0-D3(BJ)": 0.77, "r²SCAN-D4": 1.27, "B2GP-PLYP-D3(BJ)": 0.9, "CCSD(T)": 0.88}, "agreement": "They agree on its sign, and span 0.76 eV (149% of ωB97M-V's).", "of_which_eV": {"zero-point": -0.23, "spin–orbit": -0.01}, "dissociation_energy_of_RhO(OH)2⁻_into_these_in_ωB97M-V_eV": 2.72}, {"dissociative attachment": "e⁻ + RhO(OH)2 → RhO(OH) + OH⁻", "eV": {"ωB97M-V": 1.15, "PBE0-D3(BJ)": 1.41, "r²SCAN-D4": 1.73, "B2GP-PLYP-D3(BJ)": 1.39, "CCSD(T)": 1.34}, "agreement": "They agree on its sign, and span 0.58 eV (50% of ωB97M-V's).", "of_which_eV": {"zero-point": -0.18, "spin–orbit": -0.01}, "dissociation_energy_of_RhO(OH)2⁻_into_these_in_ωB97M-V_eV": 3.36}, {"ion pair": "e⁻ + RhO(OH)2 → RhO(OH)⁺ + OH⁻ + e⁻", "eV": {"ωB97M-V": 10.56, "PBE0-D3(BJ)": 10.78, "r²SCAN-D4": 10.99, "B2GP-PLYP-D3(BJ)": 11.01, "CCSD(T)": 10.7}, "agreement": "They agree on its sign, and span 0.45 eV (4% of ωB97M-V's).", "of_which_eV": {"zero-point": -0.17, "spin–orbit": -0.01}}]}], "notes": ["In ωB97M-V the lowest dissociative ionisation here is e⁻ + RhO(OH)2 → RhO(OH)⁺ + OH + 2 e⁻, at 12.26 eV. It's the lowest in the other methods too.", "In ωB97M-V the lowest dissociative attachment here is e⁻ + RhO(OH)2 → RhO(OH)⁻ + OH, at 0.51 eV. It's the lowest in the other methods too."]}, "structures": [{"species": "RhO(OH)2", "spin": "doublet", "⟨S²⟩_in_ωB97M-V": 0.76, "spins_relaxed": ["doublet", "quartet", "sextet"], "starts_relaxed": {"by the learned potential": 74, "by DFT": 17}, "in_ωB97X-D3(BJ)": {"parts": [{"part": "Rh", "count": 1, "Hirshfeld_charge_e": 0.62, "Hirshfeld_spin": 0.53}, {"part": "O", "count": 1, "distances_Å": {"Rh–O": 1.645}, "Hirshfeld_charge_e": -0.26, "Hirshfeld_spin": 0.47}, {"part": "OH", "count": 2, "distances_Å": {"Rh–O": 1.846}, "Hirshfeld_charge_e": -0.18, "Hirshfeld_spin": 0.0}], "angles_degrees": {"O–Rh–O": [116, 122]}, "zero_point_energy_eV": 0.836, "harmonic_wavenumbers_cm⁻¹": "182 196 236 498 563 681 694 893 900 1001 3821 3824", "atoms_Å": "Rh 0.000 0.000 0.000; O 0.451 0.571 -1.475; O 0.928 0.424 1.539; H 1.679 -0.165 1.683; O -1.388 -1.201 0.201; H -1.097 -2.114 0.080"}}, {"species": "RhO(OH)2⁺", "spin": "triplet", "⟨S²⟩_in_ωB97M-V": 2.02, "spins_relaxed": ["singlet", "triplet", "quintet"], "electronic_energies_of_other_low_spins_over_this_one_eV": {"singlet": {"ωB97M-V": 0.04, "PBE0-D3(BJ)": 0.04, "r²SCAN-D4": 0.02, "B2GP-PLYP-D3(BJ)": 0.1, "note": "This is a mixture of spins (⟨S²⟩ is 1.03 in ωB97M-V), so the pure singlet's gap may differ much. It's probably about twice as large."}}, "starts_relaxed": {"by the learned potential": 56, "by DFT": 20}, "in_ωB97X-D3(BJ)": {"parts": [{"part": "Rh", "count": 1, "Hirshfeld_charge_e": 1.04, "Hirshfeld_spin": 1.16}, {"part": "O", "count": 1, "distances_Å": {"Rh–O": 1.667}, "Hirshfeld_charge_e": -0.06, "Hirshfeld_spin": 0.79}, {"part": "OH", "count": 2, "distances_Å": {"Rh–O": 1.8}, "Hirshfeld_charge_e": 0.01, "Hirshfeld_spin": 0.03}], "angles_degrees": {"O–Rh–O": [119, 120]}, "zero_point_energy_eV": 0.837, "harmonic_wavenumbers_cm⁻¹": "202 228 231 521 601 762 785 853 906 1007 3696 3709", "atoms_Å": "Rh 0.000 0.000 0.000; O 0.419 0.648 -1.478; O 0.846 0.532 1.497; H 1.644 0.035 1.757; O -1.443 -1.065 0.148; H -1.304 -2.022 0.013"}}, {"species": "RhO(OH)2⁻", "spin": "singlet", "spins_relaxed": ["singlet", "triplet", "quintet"], "electronic_energies_of_other_low_spins_over_this_one_eV": {"triplet": {"ωB97M-V": 0.02, "PBE0-D3(BJ)": -0.02, "r²SCAN-D4": -0.02, "B2GP-PLYP-D3(BJ)": 0.17}}, "starts_relaxed": {"by the learned potential": 78, "by DFT": 17}, "in_ωB97X-D3(BJ)": {"parts": [{"part": "Rh", "count": 1, "Hirshfeld_charge_e": 0.24}, {"part": "O", "count": 1, "distances_Å": {"Rh–O": 1.702}, "Hirshfeld_charge_e": -0.51}, {"part": "OH", "count": 2, "distances_Å": {"Rh–O": 1.929}, "Hirshfeld_charge_e": -0.37}], "angles_degrees": {"O–Rh–O": [118, 123]}, "zero_point_energy_eV": 0.792, "harmonic_wavenumbers_cm⁻¹": "118 164 201 469 497 513 572 819 829 921 3840 3840", "atoms_Å": "Rh 0.000 0.000 0.000; O 0.407 0.671 -1.510; O 1.061 0.492 1.534; H 1.819 -0.100 1.555; O -1.443 -1.279 0.073; H -1.066 -2.141 -0.128"}}], "notes_on_the_results": {"doubts": ["ωB97M-V is 0.66 eV from CCSD(T) for e⁻ + RhO(OH)2 → Rh(OH)2 + O⁻ (and over 0.35 eV for 5 more thresholds), so the main value is unsure.", "CCSD(T) is unsure, since its triples move it by 1.02 eV for e⁻ + RhO(OH)2 → Rh(OH)2 + O⁺ + 2 e⁻ (and over 0.6 eV for 3 more thresholds).", "The singlet of RhO(OH)2⁺ lies too close to its triplet to be sure of its spin.", "The methods disagree on the spin of RhO(OH)2⁻: the triplet is lower in PBE0-D3(BJ) and r²SCAN-D4, by up to 0.02 eV. The relaxed RhO(OH)2⁻ is taken as the singlet in every method.", "The triplet of Rh(OH)2⁺ lies too close to its singlet to be sure of its spin.", "In the reference determinant of CCSD(T), RhO(OH)⁺ is a mixture of spins (⟨S²⟩ is 0.93, against 0.75 for a pure doublet), which makes CCSD(T) and B2GP-PLYP-D3(BJ) less sure."]}, "run_times": ["search over shapes, conformers and spins, with the learned potential OrbMol-v2, 3 runs (4 to 6 atoms): 24 to 35 s each on 4 vCPUs (AMD EPYC, Intel Xeon).", "ωB97X-D3(BJ) relaxations of a neutral species, with its vibrations, and its single points in four functionals and with spin–orbit coupling, and its ions at that structure, its Hartree–Fock orbitals and its dipole in small fields, in PySCF, 5 runs (1 to 6 atoms): 21 to 1,497 s each on 4 vCPUs (AMD EPYC, Intel Xeon).", "CCSD(T) in a quadruple-zeta basis, in PySCF, 6 runs (6 atoms): 149 to 746 s each on 16 vCPUs (AMD EPYC, Intel Xeon).", "search over the ions' shapes, conformers and spins, with the learned potential OrbMol-v2, 3 runs (4 to 6 atoms): 32 to 77 s each on 4 vCPUs (AMD EPYC).", "ωB97X-D3(BJ) relaxations of a cation, with its vibrations, and its single points in four functionals and with spin–orbit coupling, in PySCF, 5 runs (1 to 6 atoms): 7 to 1,413 s each on 4 vCPUs (AMD EPYC).", "ωB97X-D3(BJ) relaxations of an anion, with its vibrations, and its single points in four functionals and with spin–orbit coupling, in PySCF, 5 runs (1 to 6 atoms): 10 to 2,148 s each on 4 vCPUs (AMD EPYC, Intel Xeon).", "CCSD(T) in a quadruple-zeta basis, in PySCF, 12 runs (4 to 5 atoms): 52 to 925 s each on 8 vCPUs (AMD EPYC, Intel Xeon).", "CCSD(T) in a quadruple-zeta basis, in PySCF, 6 runs (1 to 2 atoms): 5 to 10 s each on 4 vCPUs (AMD EPYC)."]}